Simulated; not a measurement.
{"formula": "SiH3I", "space_group": "P2_1/c", "property": "effective masses", "method": {"name": "r²SCAN+rVV10 without spin–orbit coupling or phonons, as the bare bands' conductivity masses, averaged over each edge's carriers at 300 K", "program": "The DFT code and BoltzTraP2 26.3.1"}, "notes": ["A carrier's mass is the harmonic mean over directions.", "The distance to the next band is the least at one k-point, among the states within 0.1 eV of the edge.", "Spin–orbit coupling on its heavy atoms can change the masses markedly.", "Coordinates of k are in the reciprocal axes of the conventional cell.", "The remaining notes are on the crystal's structure and ground state.", "In a crystal of molecules, the gap in r²SCAN+rVV10 was typically 35 to 45% narrower than by G₀W₀ in our tests.", "With spin–orbit coupling a gap in r²SCAN+rVV10 is usually too narrow, so it needn't be nearer the real one than the gap without."], "caution": "Some of these results are doubtful; see the notes after them.", "structure": {"cell": {"a": 4.474, "b": 8.256, "c": 10.521, "beta": 102.49}, "sites": [["Si", "4e", 0.0598, 0.0721, 0.2932], ["H", "4e", 0.0869, 0.0375, 0.6275], ["H", "4e", 0.1669, 0.6673, 0.3003], ["H", "4e", 0.2785, 0.5138, 0.7301], ["I", "4e", 0.3659, 0.2292, 0.9435]], "relaxed_in": "r²SCAN+rVV10", "starting_structure": "a measured one from the Crystallography Open Database"}, "values": {"electron_mass_mₑ": 0.79, "electron_masses_by_direction_mₑ": {"along b": 0.53, "at 25° from [101]": 0.71, "at 20° from [10−1]": 2.0}, "electron_density_of_states_mass_mₑ": 1.5, "effective_density_of_conduction_states_at_300_K_per_cm3": 4.5e+19, "conduction_bottom_at": "near k = (0.5, 0.42, 0)", "distance_to_the_next_conduction_band_eV": 0.0, "hole_mass_mₑ": 5.5, "hole_masses_by_direction_mₑ": {"at 14° from a": 4.2, "along b": 5.3, "at 14° from the normal to the ab plane": 8.5}, "hole_density_of_states_mass_mₑ": 13, "effective_density_of_valence_states_at_300_K_per_cm3": 1.2e+21, "valence_top_at": "near k = (0.19, 0.25, −0.37)", "distance_to_the_next_valence_band_eV": 0.0}, "ground_state": {"method": "r²SCAN+rVV10", "program": "dft", "energy_above_hull_meV_per_atom": 0, "magnetic_order": "none"}, "notes_on_the_results": {"on_the_method": {"known_error": "We have no test on crystals of molecules or on bands as narrow as its holes', whose masses depend strongly on the functional, and whose real carriers often hop as small polarons."}}, "run_times": {"this_property": ["r²SCAN+rVV10 single point with band energies, 6 runs (20 atoms, 30 k-points): from 8 s (bands at 48 k-points) to 19 s (bands at 320 k-points) on 16 vCPUs (AMD EPYC), summing to 80 s.", "r²SCAN+rVV10 single point with band energies (20 atoms, 30 k-points, bands at 2 k-points): 9 s on 4 vCPUs (AMD EPYC).", "BoltzTraP2, band interpolation and Boltzmann transport (20 atoms, 9 bands, 800 irreducible k-points): 24 s on 4 vCPUs (AMD EPYC).", "Together these used 24 vCPU-minutes."]}}